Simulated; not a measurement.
{"formula": "Tl3BS3", "space_group": "P2_1/m", "property": "infrared spectrum", "method": {"name": "r²SCAN, from the harmonic vibrations at Γ and the Born charges", "program": "dft", "known_error": "In our tests of r²SCAN on 200 measured infrared and Raman lines of 41 crystals, half of the frequencies were within 1.6% and nine in ten within 7%, soft ones worst, but no intensity was compared with a measurement."}, "notes": ["By symmetry, the optical modes are 12Ag + 9Bg, seen in Raman spectra alone; and 8Au + 10Bu, seen in infrared spectra alone.", "Only a few kinds of bond are examined in naming a mode's motion, so it may also stretch others.", "The lines are at their harmonic, transverse frequencies. Stability away from Γ wasn't calculated. Intensities are areas, averaged over directions and for a mole of the formula as it's written. A relative one has the largest as 100, and is null where symmetry forbids the line. Brackets give the direction of the field that is absorbed. Only the main shares of the kinetic energy are given.", "The values leave out spin–orbit coupling.", "The remaining notes are on the crystal's structure and ground state.", "The gap in r²SCAN is typically 20 to 30% too narrow, by our tests.", "With spin–orbit coupling a gap in r²SCAN is usually too narrow, so it needn't be nearer the real one than the gap without."], "caution": "Some of these results are doubtful; see the notes after them.", "values": {"infrared_active_lines": 18, "strongest_line_cm-1": 812, "its_intensity_km_per_mol": 937, "total_intensity_km_per_mol": 3083, "highest_polar_longitudinal_frequency_cm-1": 837, "lines": [{"frequency_cm-1": 21, "symmetry": "Au (∥ b)", "relative_intensity": 0, "raman_active": false, "kinetic_energy": "Tl 96%"}, {"frequency_cm-1": 24, "symmetry": "Au (∥ b)", "relative_intensity": 0, "raman_active": false, "kinetic_energy": "Tl 90%"}, {"frequency_cm-1": 26, "symmetry": "Bg", "relative_intensity": null, "raman_active": true, "kinetic_energy": "Tl 95%"}, {"frequency_cm-1": 30, "symmetry": "Ag", "relative_intensity": null, "raman_active": true, "kinetic_energy": "Tl 93%"}, {"frequency_cm-1": 33, "symmetry": "Ag", "relative_intensity": null, "raman_active": true, "kinetic_energy": "Tl 86%"}, {"frequency_cm-1": 33, "symmetry": "Bg", "relative_intensity": null, "raman_active": true, "kinetic_energy": "Tl 99%"}, {"frequency_cm-1": 39, "symmetry": "Ag", "relative_intensity": null, "raman_active": true, "kinetic_energy": "Tl 93%"}, {"frequency_cm-1": 41, "symmetry": "Bu (⊥ b)", "relative_intensity": 5, "raman_active": false, "kinetic_energy": "Tl 87%"}, {"frequency_cm-1": 43, "symmetry": "Ag", "relative_intensity": null, "raman_active": true, "kinetic_energy": "Tl 95%"}, {"frequency_cm-1": 46, "symmetry": "Bg", "relative_intensity": null, "raman_active": true, "kinetic_energy": "Tl 87%"}, {"frequency_cm-1": 46, "symmetry": "Bu (⊥ b)", "relative_intensity": 0, "raman_active": false, "kinetic_energy": "Tl 99%"}, {"frequency_cm-1": 47, "symmetry": "Au (∥ b)", "relative_intensity": 1, "raman_active": false, "kinetic_energy": "Tl 95%"}, {"frequency_cm-1": 49, "symmetry": "Bg", "relative_intensity": null, "raman_active": true, "kinetic_energy": "Tl 93%"}, {"frequency_cm-1": 57, "symmetry": "Ag", "relative_intensity": null, "raman_active": true, "kinetic_energy": "Tl 90%"}, {"frequency_cm-1": 65, "symmetry": "Bu (⊥ b)", "relative_intensity": 3, "raman_active": false, "kinetic_energy": "Tl 93%"}, {"frequency_cm-1": 65, "symmetry": "Au (∥ b)", "relative_intensity": 0, "raman_active": false, "kinetic_energy": "S 88%", "motion": "turns BS₃ groups"}, {"frequency_cm-1": 67, "symmetry": "Bg", "relative_intensity": null, "raman_active": true, "kinetic_energy": "S 84%, Tl 16%", "motion": "turns BS₃ groups"}, {"frequency_cm-1": 75, "symmetry": "Bu (⊥ b)", "relative_intensity": 30, "raman_active": false, "kinetic_energy": "S 76%, Tl 17%", "motion": "shifts BS₃ groups"}, {"frequency_cm-1": 79, "symmetry": "Ag", "relative_intensity": null, "raman_active": true, "kinetic_energy": "S 87%", "motion": "turns BS₃ groups"}, {"frequency_cm-1": 88, "symmetry": "Ag", "relative_intensity": null, "raman_active": true, "kinetic_energy": "S 78%, Tl 18%"}, {"frequency_cm-1": 92, "symmetry": "Au (∥ b)", "relative_intensity": 36, "raman_active": false, "kinetic_energy": "S 72%, Tl 20%", "motion": "shifts BS₃ groups"}, {"frequency_cm-1": 96, "symmetry": "Bu (⊥ b)", "relative_intensity": 31, "raman_active": false, "kinetic_energy": "S 72%, Tl 21%", "motion": "shifts BS₃ groups"}, {"frequency_cm-1": 102, "symmetry": "Bu (⊥ b)", "relative_intensity": 8, "raman_active": false, "kinetic_energy": "S 87%", "motion": "turns BS₃ groups"}, {"frequency_cm-1": 113, "symmetry": "Bg", "relative_intensity": null, "raman_active": true, "kinetic_energy": "S 87%", "motion": "shifts BS₃ groups"}, {"frequency_cm-1": 116, "symmetry": "Ag", "relative_intensity": null, "raman_active": true, "kinetic_energy": "S 76%", "motion": "shifts BS₃ groups"}, {"frequency_cm-1": 133, "symmetry": "Au (∥ b)", "relative_intensity": 0, "raman_active": false, "kinetic_energy": "S 96%", "motion": "turns BS₃ groups"}, {"frequency_cm-1": 145, "symmetry": "Bg", "relative_intensity": null, "raman_active": true, "kinetic_energy": "S 93%", "motion": "turns BS₃ groups"}, {"frequency_cm-1": 273, "symmetry": "Bg", "relative_intensity": null, "raman_active": true, "kinetic_energy": "S 96%", "motion": "bends BS₃ groups"}, {"frequency_cm-1": 275, "symmetry": "Au (∥ b)", "relative_intensity": 10, "raman_active": false, "kinetic_energy": "S 96%", "motion": "bends BS₃ groups"}, {"frequency_cm-1": 275, "symmetry": "Bu (⊥ b)", "relative_intensity": 14, "raman_active": false, "kinetic_energy": "S 95%", "motion": "bends BS₃ groups"}, {"frequency_cm-1": 278, "symmetry": "Ag", "relative_intensity": null, "raman_active": true, "kinetic_energy": "S 95%", "motion": "bends BS₃ groups"}, {"frequency_cm-1": 439, "symmetry": "Bu (⊥ b)", "relative_intensity": 0, "raman_active": false, "kinetic_energy": "S 98%", "motion": "stretches B–S symmetrically"}, {"frequency_cm-1": 439, "symmetry": "Ag", "relative_intensity": null, "raman_active": true, "kinetic_energy": "B 59%, S 41%", "motion": "bends BS₃ groups"}, {"frequency_cm-1": 441, "symmetry": "Ag", "relative_intensity": null, "raman_active": true, "kinetic_energy": "S 68%, B 32%", "motion": "stretches B–S symmetrically"}, {"frequency_cm-1": 443, "symmetry": "Bu (⊥ b)", "relative_intensity": 1, "raman_active": false, "kinetic_energy": "B 88%", "motion": "bends BS₃ groups"}, {"frequency_cm-1": 811, "symmetry": "Ag", "relative_intensity": null, "raman_active": true, "kinetic_energy": "B 84%, S 16%", "motion": "stretches B–S antisymmetrically"}, {"frequency_cm-1": 812, "symmetry": "Au (∥ b)", "relative_intensity": 100, "raman_active": false, "kinetic_energy": "B 85%, S 15%", "motion": "stretches B–S antisymmetrically"}, {"frequency_cm-1": 818, "symmetry": "Bu (⊥ b)", "relative_intensity": 90, "raman_active": false, "kinetic_energy": "B 84%, S 16%", "motion": "stretches B–S antisymmetrically"}, {"frequency_cm-1": 831, "symmetry": "Bg", "relative_intensity": null, "raman_active": true, "kinetic_energy": "B 84%, S 16%", "motion": "stretches B–S antisymmetrically"}]}, "structure": {"cell": {"a": 5.581, "b": 9.807, "c": 6.716, "beta": 97.71}, "sites": [["Tl", "2e", 0.1675, 0.25, 0.0168], ["Tl", "4f", 0.2772, 0.5517, 0.6728], ["B", "2e", 0.6102, 0.25, 0.7393], ["S", "2e", 0.3252, 0.25, 0.5713], ["S", "4f", 0.2497, 0.5881, 0.178]], "relaxed_in": "r²SCAN", "starting_structure": "a measured one from the Crystallography Open Database"}, "ground_state": {"method": "r²SCAN", "program": "dft", "energy_above_hull_meV_per_atom": 0, "magnetic_order": "none"}, "notes_on_the_results": {"notes": ["The second strongest line, at 818 cm⁻¹, is 90% as strong as the strongest, so a small error could make them change places.", "The Born charges, as means over directions and each element's atoms, are 1.97 for Tl, 1.40 for B and −2.43 for S. A line's dipole needn't follow from the mean Born charges, since their principal values run from −0.79 to 2.58 for B and from −3.06 to −1.50 for S."]}, "run_times": {"this_property": ["r²SCAN DFPT Γ-point phonons, permittivity and Born charges with their ground state (14 atoms, 40 k-points, further k-points of its own for the field's response): 85 s on 16 vCPUs (AMD EPYC).", "r²SCAN DFPT Γ-point phonons with their ground state (14 atoms, 168 k-points): 70 s on 16 vCPUs (AMD EPYC).", "Together these used 41 vCPU-minutes."]}}